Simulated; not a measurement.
{"formula": "CsCdZnCl5", "space_group": "C2/c", "property": "relaxed structure and formation energy", "method": {"name": "r²SCAN+rVV10", "program": "dft"}, "notes": ["A learned potential took the relaxation's first steps, and DFT finished it. No distortion of lower symmetry was looked for, except any that an order of spins or orbitals brings, so the crystal may be unstable against one.", "The hull is built from a list of measured and predicted phases of these elements, in the same method. Most of those were relaxed by a learned potential and then loosely by DFT, which in a few left the potential's cell as it was.", "A label such as Cl1 counts that element's sites, in the structure's order.", "The formation energy is relative to bcc Cs, hcp Cd, hcp Zn and Cl₂ molecules.", "Our list of phases has no other structure of this formula, so none was compared.", "The gap of a halide in r²SCAN+rVV10 is typically 25 to 35% too narrow, by our tests."], "values": {"formation_energy_eV_per_atom": -1.667, "energy_above_hull_meV_per_atom": 36, "cohesive_energy_eV_per_atom": 2.96, "band_gap_eV": 3.93, "gap_is_direct": false, "least_direct_gap_eV": 4.0, "density_g_per_cm3": 3.51, "volume_Å3_per_atom": 28.88, "magnetic_order": "none", "dimensions_of_bonding": 3, "is_polar": false, "nearest_neighbours_Å": {"Zn–Cl": 2.27, "Cd–Cl": 2.49, "Cs–Cl": 3.32}, "neighbours": {"Cs": "9 Cl at 3.32 to 3.95 Å", "Cd": "6 Cl (2 at 2.49, 2 at 2.67 and 2 at 2.81 Å) [CdCl₆ octahedron, uneven bonds, angles 84 to 96°]", "Zn": "4 Cl (2 at 2.27 and 2 at 2.29 Å) [ZnCl₄ tetrahedron, angles 104 to 113°]", "Cl1": "2 Cd at 2.49 Å (137° apart) and 1 Cs at 3.36 Å", "Cl2": "1 Zn at 2.27 Å, 1 Cd at 2.67 Å (Zn–Cl–Cd 124°) and 2 Cs at 3.32 and 3.60 Å", "Cl3": "1 Zn at 2.29 Å, 1 Cd at 2.81 Å (Zn–Cl–Cd 139°) and 2 Cs at 3.40 and 3.95 Å"}, "lowest_mixture_of_other_formulas": [{"formula": "CsZnCl3", "space_group": "Pnma", "share_of_atoms": 0.625, "formation_energy_eV_per_atom": -1.867, "structure_is_from": "our own calculations"}, {"formula": "CdCl2", "space_group": "R-3m", "share_of_atoms": 0.375, "formation_energy_eV_per_atom": -1.429, "structure_is_from": "the Materials Project"}], "energy_above_that_mixture_meV_per_atom": 36}, "structure": {"cell": {"a": 8.949, "b": 12.071, "c": 9.259, "beta": 112.49}, "sites": [["Cs", "4e", 0, 0.3539, 0.25], ["Cd", "4a", 0, 0, 0], ["Zn", "4e", 0, 0.6929, 0.25], ["Cl", "4e", 0, 0.0753, 0.25], ["Cl", "8f", 0.1065, 0.2021, 0.6099], ["Cl", "8f", 0.1904, 0.4124, 0.9361]], "relaxed_in": "r²SCAN+rVV10", "before_relaxation": {"source": "a calculated one from the Alexandria database", "space_group": "C2/c", "cell": {"a": 9.234, "b": 12.318, "c": 9.492, "beta": 112.96}, "sites": [["Cs", "4e", 0, 0.3506, 0.25], ["Cd", "4a", 0, 0, 0], ["Zn", "4e", 0, 0.6941, 0.25], ["Cl", "4e", 0, 0.0727, 0.25], ["Cl", "8f", 0.103, 0.2004, 0.6104], ["Cl", "8f", 0.1888, 0.4139, 0.926]]}}, "notes_on_the_results": {"notes": ["Through its 6 Cl, Cd shares corners with 2 Cd (Cd–Cl–Cd 137°) and 4 Zn. Through its 4 Cl, Zn shares corners with 4 Cd. That count leaves out Cs.", "No moments survive from a start with parallel spins.", "The band gap is indirect, from a point near k = (0.49, 0, −0.08) to Γ. The least direct gap lies at Γ. Here k is in the reciprocal axes of the conventional cell."], "on_the_method": {"known_error": "On compounds with a large volume per atom in our tests, it missed measured formation enthalpies by 0.06 eV per atom and volumes by 1.7% on average. Its competing phases and elements may have used any of our builds. Put on one zero, their energies agreed within 0.13 meV per atom in nine of ten, but about one magnetic run in fifty ended in another state."}}, "run_times": {"relaxation_and_ground_state": ["The learned potential PET-MAD, first guess at the structure, which DFT may not use (16 atoms): 13 s on 4 vCPUs (AMD EPYC).", "r²SCAN+rVV10 single point, 2 runs (16 atoms): 9 s (84 k-points) and 11 s (3×3×3 k-mesh, spin-polarised) on 16 vCPUs (Intel Xeon).", "r²SCAN+rVV10 relaxation (16 atoms, 3×3×3 k-mesh, 5 steps): 11 s on 16 vCPUs (Intel Xeon).", "r²SCAN+rVV10 single point with band energies, 3 runs (16 atoms, 3×3×3 k-mesh): from 7 s (bands at 56 k-points) to 9 s (bands at 10 k-points) on 16 vCPUs, summing to 24 s.", "Together these used 16 vCPU-minutes."]}}